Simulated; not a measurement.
{"material": "amorphous Si₆₈Nb₂₇La₅ oxide", "nominal_atomic_percent": {"La": 1.61, "Nb": 8.68, "O": 67.85, "Si": 21.86}, "how_its_cells_were_made": "The learned potential PET-MAD-S 1.6 cooled 6 melts of about 98 atoms (starting temperature 4100 to 4500 K) at 90 to 99 K/ps, with its pressure corrected to DFT's, to 45% of their starting temperature, and then to 300 K in a few ps. VASP, in r²SCAN+rVV10 without spin, then relaxed each glass's atoms and volume at 0 K. Springs kept the hot anions from pairing. So fast a quench leaves more disorder than a real glass has, and the composition may really crystallise or unmix.", "cell": "Number 1 of 6. One cell's values scatter about the glass's.", "atoms_in_the_cell": {"La": 1, "Nb": 9, "O": 68, "Si": 22}, "structure": {"method": "A learned potential's quench, last relaxed in r²SCAN+rVV10 by our DFT code.", "cubic_cell_side_angstrom": 11.665, "positions_angstrom": {"La": [[1.99, 7.53, 3.48]], "Nb": [[9.3, 6.19, 5.46], [3.56, 2.09, 10.59], [4.83, 11.4, 1.54], [6.02, 4.52, 3.9], [2.2, 0.81, 2.56], [5.74, 0.73, 8.34], [10.17, 9.21, 4.14], [7.73, 1.11, 11.32], [10.07, 0.05, 2.1]], "O": [[5.62, 1.19, 6.49], [6.77, 0.21, 10.08], [11.42, 4.15, 1.08], [3.66, 8.84, 4.17], [2.92, 11.1, 1.43], [7.56, 5.05, 4.5], [11.48, 2.22, 4.85], [10.96, 1.49, 8.33], [5.27, 10.23, 0.13], [3.41, 8.71, 10.87], [7.77, 9.25, 8.1], [2.13, 0.85, 10.54], [0.25, 9.05, 4.17], [11.23, 3.2, 10.32], [11.26, 0.57, 10.75], [7.08, 0.72, 4.24], [0.15, 0.0, 6.36], [5.33, 5.86, 2.71], [2.54, 3.42, 11.49], [9.25, 4.64, 11.41], [1.05, 7.94, 10.15], [1.72, 6.58, 5.55], [5.46, 10.51, 8.24], [7.27, 2.92, 0.14], [0.56, 4.47, 3.62], [5.44, 10.6, 5.3], [4.64, 3.54, 9.88], [9.04, 1.8, 10.15], [4.43, 5.24, 0.39], [11.45, 5.74, 10.53], [1.67, 2.59, 2.22], [2.11, 5.16, 1.64], [10.42, 6.68, 6.65], [0.15, 0.39, 1.82], [0.75, 10.99, 8.81], [1.49, 0.3, 4.2], [1.18, 6.03, 8.23], [10.05, 4.44, 5.06], [9.02, 0.0, 0.47], [4.59, 1.32, 0.17], [9.89, 10.79, 7.97], [5.68, 4.64, 7.67], [5.57, 8.07, 7.27], [6.24, 8.28, 4.63], [3.16, 4.91, 7.0], [9.65, 7.4, 3.99], [7.02, 5.51, 0.76], [6.58, 2.97, 2.96], [7.65, 11.42, 6.65], [8.93, 1.57, 2.61], [1.18, 10.17, 11.31], [10.5, 11.51, 4.14], [0.75, 4.24, 6.29], [4.89, 3.74, 5.24], [5.41, 7.66, 0.68], [7.04, 4.74, 9.91], [2.39, 5.82, 10.59], [1.74, 8.05, 1.18], [5.19, 6.12, 5.58], [9.22, 9.52, 5.78], [6.66, 2.41, 8.7], [5.88, 8.48, 9.88], [5.43, 10.16, 2.8], [4.01, 1.06, 2.92], [4.1, 1.22, 8.87], [9.64, 9.89, 2.43], [6.68, 0.72, 1.59], [7.69, 6.85, 6.32]], "Si": [[11.54, 3.84, 5.0], [8.65, 10.21, 7.13], [1.65, 5.54, 6.74], [4.65, 4.82, 6.46], [4.97, 8.74, 11.2], [7.66, 4.45, 11.38], [10.83, 4.45, 11.26], [0.99, 4.06, 2.12], [6.0, 3.85, 9.04], [0.94, 11.42, 10.37], [6.21, 7.35, 5.96], [11.27, 11.62, 7.86], [7.32, 1.54, 2.87], [10.63, 1.79, 9.89], [1.84, 8.68, 11.39], [0.04, 0.63, 4.9], [5.56, 6.12, 1.11], [6.18, 9.06, 8.4], [5.12, 9.42, 4.23], [1.08, 6.38, 9.79], [2.87, 4.97, 0.17], [6.44, 0.14, 5.59]]}}, "density": {"method": "The volume that VASP's r²SCAN+rVV10 gave after the learned potential's quench.", "known_error": "It was 4% from the measured density (root mean square) in 45 oxide glasses and dense films.", "g_per_cm3": 2.8}, "thermal_conductivity": {"method": "Calculated by the harmonic theory of Allen and Feldman, in r²SCAN+rVV10 without spin, by our plane-wave PAW DFT code. That relaxed the cell's atoms again at its volume, to 0.003 eV/Å, and found its force constants by perturbation theory, at 500 eV and Γ. They were interpolated to 4×4×4 wavevectors, with the long-ranged forces of the Born charges. A mode's diffusivity sums its couplings to the others by the heat flux, and we gave that sum's delta function a Gaussian's standard deviation of 1.4 meV, which is four spacings of the lower half of the modes. The modes have Bose–Einstein statistics, and the structure is frozen at every temperature. Anharmonicity, the long free paths of sound waves, any electrons' heat and a film's interfaces are left out.", "known_error": "It usually reads low, and it failed its check on films. For about 55 bulk oxide glasses at room temperature, it gave a median 0.8 of the measured value, and 0.65 to 1.1 for eight in ten. About a quarter of those were measured as diffusivities, which we multiplied by our own heat capacities. For 19 oxide and nitride films the median was 0.8 too, but that range was 0.5 to 1.6, and it predicted the changes between one laboratory's films no better than assuming none. In–Zn and In–Ga–Zn oxides read 0.45 to 0.75, and no oxide of Hf or Zr could be checked. Other temperatures are nearly unchecked, and the cold values can be much lower still, as Si₃N₄'s was at 100 K.", "at_300_k_w_per_m_k": 0.683, "along_x_y_and_z_at_300_k_w_per_m_k": [0.687, 0.643, 0.719], "by_temperature_w_per_m_k": {"100 K": 0.372, "150 K": 0.493, "200 K": 0.576, "250 K": 0.637, "300 K": 0.683, "400 K": 0.747, "500 K": 0.789, "600 K": 0.816}}, "dielectric_response": {"method": "Perturbation theory in r²SCAN+rVV10 by our DFT code, on a shifted 2×2×2 mesh, with the ions' part from the harmonic modes at Γ. One soft mode can dominate that part in a cell.", "known_error": "These weren't themselves checked against measurements. In 356 oxide cells both constants were a median 2% above those of a method in VASP, whose static constant erred by about 25% against measured oxides. That one was 1.6 to 1.8 times too high for five of nine films with much La or Zr, and only 0.4 to 0.6 of the four highest measured constants, those of Nb₂O₅, SrTa₂O₆, LaLuO₃ and a bismuth borate.", "electronic_dielectric_constant": 2.63, "static_dielectric_constant": 6.55, "mean_born_charges_e": {"La": 3.98, "Nb": 4.87, "O": -1.83, "Si": 3.49}}, "run_times": ["r²SCAN+rVV10 relaxation, perturbation theory with a field and Allen–Feldman sums in our DFT code (100 atoms): 520 s on 16 vCPUs (AMD EPYC)."]}